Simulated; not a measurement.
{"formula": "Hf6Co5Ir", "space_group": "Immm", "property": "magnetic ground state among collinear orders", "method": {"name": "r²SCAN", "program": "dft", "known_error": "On metals of V to Ni other than oxides and halides in our tests, it told rightly whether a magnet has a net moment or is an antiferromagnet in 82 of 96, made strong magnets' net moments 14% too large on average, and gave moments to 13 of 22 that have no magnetic order. Its competing phases and elements may have used any of our builds. Put on one zero, their energies agreed within 0.13 meV per atom in nine of ten, but about one magnetic run in fifty ended in another state."}, "notes": ["The moments are spins alone, and a site's is that within a sphere whose radius is about 0.4 of its atom's shortest bond.", "A label such as Hf1 counts that element's sites, in the structure's order.", "The values with spin–orbit coupling rest on a further run, with no atom moved and the spins started along c. All the others leave it out.", "The polarisation is averaged over about 0.1 eV.", "Moments that are too large can reverse the polarisation's sign, as they do in iron.", "In our tests r²SCAN made most magnetic metals' net moments too large, a few by over half. A weak moment can be several times too large, and even a large one may not be real."], "caution": "Some of these results are doubtful; see the notes after them.", "structure": {"cell": {"a": 4.509, "b": 6.386, "c": 13.532}, "sites": [["Hf", "4g", 0, 0.245, 0], ["Hf", "8l", 0, 0.2525, 0.3313], ["Co", "2b", 0, 0.5, 0.5], ["Co", "4i", 0, 0, 0.1656], ["Co", "4j", 0.5, 0, 0.334], ["Ir", "2c", 0.5, 0.5, 0]], "relaxed_in": "r²SCAN", "starting_structure": "a calculated one from the Alexandria database"}, "values": {"magnetic_order": "ferromagnetic", "kind_of_order_is_decided_in_this_method": true, "net_moment_μB_per_formula_unit": 5.7, "magnetisation_T": 0.34, "site_moments_μB": {"Hf1": -0.12, "Hf2": -0.13, "Co1": 1.51, "Co2": 1.51, "Co3": 1.52, "Ir": 0.23}, "spin_polarisation_at_fermi_level_percent": 62, "with_spin_orbit": {"sizes_of_spin_moments_μB": {"Co": 1.52, "Ir": 0.22}, "net_spin_moment_μB_per_formula_unit": 5.76}, "without_it_on_the_same_k_points": {"sizes_of_spin_moments_μB": {"Co": 1.52, "Ir": 0.23}, "net_spin_moment_μB_per_formula_unit": 5.75}, "list_of_orders": [{"order": "parallel spins", "energy_meV_per_magnetic_atom": 0}, {"order": "spins opposed in none of the Co1–Co2 pairs at 3.18 Å, half of the Co2–Co3 pairs at 3.19 Å, none at 3.21 Å and none of the Co3–Co3 pairs at 4.49 Å", "energy_meV_per_magnetic_atom": 42}, {"order": "spins opposed in none of the Co1–Co2 pairs at 3.18 Å, half of the Co2–Co3 pairs at 3.19 Å, none at 3.21 Å and all of the Co3–Co3 pairs at 4.49 Å", "energy_meV_per_magnetic_atom": 52}, {"order": "spins opposed in all of the Co1–Co2 pairs at 3.18 Å, none of the Co2–Co3 pairs at 3.19 Å, none at 3.21 Å and none of the Co3–Co3 pairs at 4.49 Å", "energy_meV_per_magnetic_atom": 60}]}, "ground_state": {"method": "r²SCAN", "program": "dft", "energy_above_hull_meV_per_atom": 0}, "notes_on_the_results": {"notes": ["By their coarse meshes of k-points, the list's energies can be several meV off.", "This is the lowest state found from 24 collinear starts. The list's distances and energies, per Co, are from rougher runs with fewer k-points, on the structure relaxed from parallel spins. With the two compared states relaxed and with the full k-points, the best other state of short period (spins opposed in none of the Co1–Co2 pairs at 3.18 Å, half of Co2–Co3 at 3.19 Å, none at 3.21 Å and all of Co3–Co3 at 4.49 Å) lies 45 meV per Co higher. An order that turns over less often, as with two layers up and two down, or unevenly, as with one spin in four, lies closer to parallel spins, at +32 meV per Co with the full k-points, but isn't counted as the best other state. The list leaves out further states, from +76 up."]}}